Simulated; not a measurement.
{"formula": "Sr2AlVO5", "space_group": "Ima2", "property": "lattice thermal conductivity", "of": {"temperature_K": 300}, "method": {"name": "the phonons' Boltzmann equation with three-phonon, four-phonon and isotope scattering but none by spins, and wave-like tunnelling between branches, on forces from r²SCAN+U", "program": "The DFT code, phono3py 4.13 and FourPhonon 1.3, with our own scripts for the force constants", "known_error": "In our test of r²SCAN near 300 K on 44 crystals that are bonded in three dimensions, it lay typically 13% above single crystals' measured values and 50% above polycrystals', and one in ten was off by a factor of 2. None of those was a metal or a magnet, or held hydrogen."}, "notes": ["The crystal is taken as perfectly ordered, and any mixing of its elements on one kind of site, as in a solid solution, would usually lower the conductivity, and greatly if their masses differ widely.", "The conductivity is a mean over directions, for the perfect lattice as it is at 0 K, whether or not that survives to this temperature.", "The force constants were fitted to the forces in 78 randomly displaced supercells, with Born charges found by perturbation theory with PBEsol+U, on the crystal as relaxed in that, with a U of 2.4 eV on V.", "The forces are those of the antiferromagnetic state that was calculated, at 0 K. Heat that the spins carry is left out, and so is their scattering of phonons. That scattering would lower the lattice's part, above all where the spins are disordered. In our test at 300 K, MnF₂, MnO and MnTe, and NiO and Fe₂O₃ with a U, came out at 0.7 to 1.4 times their measured conductivities, but Cr₂O₃ at 3.4 times.", "The strongest bonds set the cubic forces' share, which says little of a loosely held atom.", "The carriers' medians are weighted by the heat that each mode carries, and that of the free path needn't be the product of the other two. These medians follow whichever modes still carry the heat, so more scattering can raise them.", "Branches are counted from the lowest at each wavevector.", "The phonons' mesh has 378 wavevectors, and a listed mode's share of the heat is that of all its equivalent wavevectors together. The modes nearest Γ also stand for the longer waves that the mesh misses, so their shares, and those of the lowest frequencies, depend on the mesh.", "Tunnelling between branches is in the conductivity, and is left out of the shares of the heat and of the medians.", "An element's sites are numbered in the order in which the structure lists them.", "The heat capacity and the diffusivity too are the vibrations' alone.", "Wavevectors q are in the reciprocal axes of the conventional cell. After ≡ comes the shortest equivalent one.", "The remaining notes are on the crystal's structure and ground state.", "In our tests on oxides, the gap in r²SCAN with a U missed measured ones by 0.5 eV on average, and was about as often too wide as too narrow.", "r²SCAN+U can choose the wrong magnetic order, or give one to a crystal that really has none."], "values": {"conductivity_W_per_m_K": 4.6, "conductivity_by_axis_W_per_m_K": {"a": 3.4, "b": 4.9, "c": 5.7}, "isotopically_pure_conductivity_W_per_m_K": 4.6, "conductivity_in_100_nm_grains_W_per_m_K": 3.2, "conductivity_by_axis_within_one_100_nm_grain_W_per_m_K": {"a": 2.2, "b": 3.2, "c": 4.0}, "frequency_below_which_heat_is_carried_in_100_nm_grains_cm-1": {"50%": 76, "90%": 388}, "percent_of_heat_by_the_lowest_three_branches_in_100_nm_grains": 62, "lattice_thermal_diffusivity_mm2_per_s": 1.9, "isochoric_heat_capacity_MJ_per_m3_K": 2.45, "heat_carriers": {"median_free_path_nm": 48, "median_speed_km_per_s": 3.5, "median_lifetime_ps": 12, "percent_of_heat_capacity_that_carries_half_the_heat": 0.43}, "frequency_below_which_heat_is_carried_cm-1": {"50%": 61, "90%": 312}, "percent_of_heat_by_frequency_cm-1": {"0 to 50": 35, "50 to 100": 40, "100 to 150": 6, "150 to 200": 2, "200 to 250": 3, "250 to 300": 3, "300 to 350": 2, "350 to 400": 2, "400 to 450": 2, "over 450": 4}, "percent_of_heat_by_branch": {"1": 23, "2": 28, "3": 24, "4": 1, "5": 1, "6": 1, "7 to 54": 22}, "modes_that_carry_the_most_heat": [{"branch": 3, "at": "q = (0, 1/7, 0)", "equivalent_wavevectors": 2, "frequency_cm-1": 57, "speed_km_per_s": 6.4, "lifetime_ps": 24, "percent_of_heat": 4.6}, {"branch": 3, "at": "q = (0, 1/7, 1/9)", "equivalent_wavevectors": 4, "frequency_cm-1": 73, "speed_km_per_s": 6.2, "lifetime_ps": 15, "percent_of_heat": 4.2}, {"branch": 3, "at": "q = (0, 0, 1/9)", "equivalent_wavevectors": 2, "frequency_cm-1": 49, "speed_km_per_s": 7.0, "lifetime_ps": 24, "percent_of_heat": 4.1}, {"branch": 2, "at": "q = (0, 0, 1/9)", "equivalent_wavevectors": 2, "frequency_cm-1": 27, "speed_km_per_s": 3.9, "lifetime_ps": 59, "percent_of_heat": 3.1}, {"branch": 1, "at": "q = (1/3, 0, 0)", "equivalent_wavevectors": 2, "frequency_cm-1": 28, "speed_km_per_s": 3.6, "lifetime_ps": 51, "percent_of_heat": 2.7}, {"branch": 3, "at": "q = (1/3, 0, 1/9)", "equivalent_wavevectors": 4, "frequency_cm-1": 65, "speed_km_per_s": 5.8, "lifetime_ps": 12, "percent_of_heat": 2.7}, {"branch": 2, "at": "q = (1/3, 0, 1/9)", "equivalent_wavevectors": 4, "frequency_cm-1": 39, "speed_km_per_s": 3.8, "lifetime_ps": 26, "percent_of_heat": 2.5}, {"branch": 1, "at": "q = (0, 1/7, 0)", "equivalent_wavevectors": 2, "frequency_cm-1": 32, "speed_km_per_s": 3.7, "lifetime_ps": 38, "percent_of_heat": 2.5}], "heat_capacity_weighted_anharmonic_linewidth_percent_of_frequency": 2.1, "cubic_forces_at_classical_thermal_displacements_percent_of_harmonic": 15, "four_phonon_percent_of_heat_carrying_phonons_scattering": 6, "tunnelling_percent_of_conductivity": 10}, "structure": {"cell": {"a": 14.97, "b": 5.721, "c": 5.501}, "sites": [["Sr", "8c", 0.1136, 0.0183, 0], ["Al", "4b", 0.25, 0.5737, 0.023], ["V", "4a", 0, 0, 0.4948], ["O", "4b", 0.25, 0.6802, 0.3263], ["O", "8c", 0.0098, 0.7481, 0.2478], ["O", "8c", 0.1461, 0.0606, 0.4833]], "relaxed_in": "r²SCAN+U (U = 1 eV on V)", "starting_structure": "a guess, made by putting other elements into another crystal's structure, and relaxing or resizing it with learned potentials"}, "ground_state": {"method": "r²SCAN+U", "program": "dft", "energy_above_hull_meV_per_atom": 0, "magnetic_order": "antiferromagnetic"}, "notes_on_the_results": {"notes": ["The conductivity would be 6% higher without four-phonon scattering, and 1% lower in the relaxation-time approximation.", "Our own correction for the longest sound waves, which phono3py's mesh samples poorly, gives 17% of the conductivity.", "The grains' walls are taken to scatter every phonon. The conductivity in grains includes 0.46 W/(m K) of tunnelling, which was calculated again with the walls' scattering added to the modes' widths. The values by axis within one grain include tunnelling.", "Tunnelling isn't calculated again for the mean values without four-phonon scattering and with one isotope of each element, but is held at 0.46 W/(m K).", "By the fitted force constants, the lowest optical mode at Γ is 102 cm⁻¹, moving the atoms mostly along c, with 96% of its kinetic energy on Sr; and the lowest mode of the waves that double the cell, at the zone-boundary point q = (0, 0, 1) ≡ (1, 0, 0), is 62 cm⁻¹, moving the atoms mostly along c, with 73% of its kinetic energy on Sr, 14% on V and 12% on O (11% on O2). A mode can be low because its atoms are heavy, so these shares needn't show which atom is held most loosely.", "A separate calculation of its harmonic spectrum, by frozen waves, found no imaginary mode at its own wavevectors."]}, "run_times": {"this_property": ["Drawing of randomly displaced supercells: 2 s on 4 vCPUs (Intel Xeon).", "r²SCAN+U single point, 82 runs (spin-polarised): from 17 s (54 atoms, 6 k-points) to 97 s (90 atoms, 2×2×2 k-mesh) on 16 vCPUs, summing to 66 min.", "PBEsol+U single point, 4 runs (18 atoms, spin-polarised): from 12 s (24 k-points, light settings) to 21 s (36 k-points) on 4 vCPUs (AMD EPYC), summing to 67 s.", "PBEsol+U single point (18 atoms, 200 k-points, spin-polarised): 29 s on 16 vCPUs (AMD EPYC).", "PBEsol+U search for the lowest filling of the orbitals, 2 runs (18 atoms, 9 k-points, spin-polarised, light settings): 9 to 32 s each on 4 vCPUs (AMD EPYC).", "PBEsol+U relaxation (18 atoms, 36 k-points, spin-polarised, 6 steps): 21 s on 16 vCPUs (AMD EPYC).", "PBEsol+U single point with band energies, 2 runs (18 atoms, 200 k-points, spin-polarised): 19 s (bands at 20 k-points) and 69 s (bands at 90 k-points) on 16 vCPUs (AMD EPYC).", "PBEsol+U DFPT permittivity and Born charges with their ground state (18 atoms, 120 k-points, further k-points of its own for the field's response, spin-polarised): 2.1 min on 16 vCPUs (AMD EPYC).", "phono3py and FourPhonon, phonon Boltzmann transport with three-phonon scattering and randomly sampled four-phonon processes, after a fit of force constants to given forces (18 atoms, 378 three-phonon q-points): 4.3 min on 16 vCPUs (AMD EPYC).", "Together these used 20 vCPU-hours."]}}